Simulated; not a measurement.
{"formula": "C22H24CuN4O4", "space_group": "P-1", "property": "electronic permittivity and Born charges", "method": {"name": "HSE06 perturbation theory, with the ions held, on the structure from r²SCAN+rVV10, in its magnetic order", "program": "dft", "known_error": "In our tests of HSE06 on 15 magnetic insulators, beside four in which it gave no value or didn't finish, the electronic permittivity was typically 6% from the measured one, and no crystal's mean error was much over 10%, except in two compounds of Eu, whose values were 20 and 51% too high, but no tested crystal was molecular or hydrogen-bonded or was made of layers or chains."}, "notes": ["The indices and the reflectance, at normal incidence, hold well below the gap and above the vibrations, and the polarisability is by Clausius and Mossotti's relation. A single permittivity is a mean over directions, and the single index and the reflectance follow from the mean electronic permittivity. The principal indices are listed lowest first, and the birefringence is their spread.", "Tensors have x along a and y in the plane of a and b, and a Born tensor is that of the atom at its site's listed position, with a row for each direction of the field. An element's sites are numbered in the structure's order.", "The structure's stability wasn't tested in HSE06.", "The remaining notes are on the crystal's structure and ground state.", "r²SCAN binds monovalent Cu in oxides too weakly against divalent Cu and the metal, by about 0.1 eV for each Cu atom in our test against measurement. So it makes Cu₂O unstable against CuO and Cu, though the real one is stable.", "Without a U, the gap in r²SCAN+rVV10 of a compound with moments on an open d shell can be several times too narrow.", "r²SCAN+rVV10 can choose the wrong magnetic order, or give one to a crystal that really has none."], "caution": "The crystal's structure or ground state is in some doubt; see the notes after the results.", "values": {"electronic_permittivity": 2.69, "refractive_index": 1.64, "principal_refractive_indices": [1.522, 1.643, 1.748], "birefringence": 0.226, "reflectance_below_the_gap": 0.059, "electronic_polarisability_Å3_per_formula_unit": 42.8, "electronic_permittivity_tensor": [[2.63, -0.14, 0.08], [-0.14, 2.66, 0.32], [0.08, 0.32, 2.79]], "born_charges_e": [{"site": "N1", "mean": -0.69, "tensor": [[-0.91, 0.13, -0.25], [0.3, -0.63, -0.04], [-0.01, -0.14, -0.53]]}, {"site": "N2", "mean": -0.8, "tensor": [[-1.27, 0.27, -0.17], [-0.01, -0.62, -0.14], [-0.48, -0.13, -0.5]]}, {"site": "H1", "mean": 0.0, "tensor": [[-0.17, 0.05, -0.01], [0.09, 0.1, 0.04], [-0.02, 0.04, 0.07]]}, {"site": "H2", "mean": -0.01, "tensor": [[0.03, -0.08, 0], [-0.14, -0.09, 0.01], [0.04, 0.04, 0.02]]}, {"site": "H3", "mean": 0.12, "tensor": [[0.03, 0.05, 0], [0.04, 0.18, -0.03], [-0.03, -0.02, 0.16]]}, {"site": "H4", "mean": 0.01, "tensor": [[0.01, -0.08, 0.08], [-0.05, -0.13, 0.03], [0.03, -0.03, 0.13]]}, {"site": "H5", "mean": 0.15, "tensor": [[0.12, 0.01, -0.08], [-0.02, 0.23, -0.01], [-0.04, -0.03, 0.12]]}, {"site": "H6", "mean": -0.04, "tensor": [[0.07, 0.08, -0.01], [0.06, 0.08, -0.01], [0.05, -0.01, -0.26]]}, {"site": "H7", "mean": 0.08, "tensor": [[0.11, 0.05, 0.03], [0.04, 0.01, -0.09], [0.02, -0.14, 0.12]]}, {"site": "H8", "mean": 0.74, "tensor": [[1.37, 0.09, 0.53], [0.34, 0.33, -0.01], [0.62, -0.03, 0.51]]}, {"site": "H9", "mean": 0.08, "tensor": [[0.05, -0.03, -0.09], [-0.04, 0.1, -0.07], [-0.12, -0.11, 0.09]]}, {"site": "H10", "mean": 0.18, "tensor": [[0.19, 0.02, -0.02], [0.04, 0.17, 0.01], [0.01, 0.03, 0.2]]}, {"site": "H11", "mean": -0.05, "tensor": [[0.02, 0.03, -0.01], [0.04, 0.09, -0.01], [0.01, 0.07, -0.25]]}, {"site": "H12", "mean": -0.03, "tensor": [[-0.07, -0.09, -0.01], [-0.1, -0.15, 0.01], [-0.03, -0.05, 0.13]]}, {"site": "Cu", "mean": 1.74, "tensor": [[1.86, -0.6, -0.53], [-0.81, 1.48, -0.54], [-0.4, -0.23, 1.88]]}, {"site": "C1", "mean": 1.55, "tensor": [[0.96, 1.12, 0.1], [0.97, 1.8, 0.33], [-0.2, -0.14, 1.88]]}, {"site": "C2", "mean": -0.07, "tensor": [[0.13, 0.05, 0.07], [0.06, 0.04, -0.06], [0.07, -0.07, -0.37]]}, {"site": "C3", "mean": 0.11, "tensor": [[0.12, -0.03, -0.08], [-0.01, 0.09, 0.04], [-0.03, 0.1, 0.13]]}, {"site": "C4", "mean": 0.0, "tensor": [[0.07, -0.06, 0.08], [-0.1, -0.04, 0.11], [0.06, 0.13, -0.03]]}, {"site": "C5", "mean": -0.02, "tensor": [[-0.05, -0.12, 0.01], [-0.04, -0.01, 0.09], [0.06, 0.09, -0.01]]}, {"site": "C6", "mean": 0.13, "tensor": [[-0.17, -0.06, -0.22], [-0.13, 0.35, 0.28], [-0.24, 0.3, 0.21]]}, {"site": "C7", "mean": -0.14, "tensor": [[-0.04, -0.09, 0], [-0.18, -0.07, -0.01], [-0.07, 0.04, -0.3]]}, {"site": "C8", "mean": 0.44, "tensor": [[1.14, -0.29, 0.28], [-0.33, 0.16, -0.31], [0.19, -0.14, 0.03]]}, {"site": "C9", "mean": -0.1, "tensor": [[0.01, 0.04, 0.12], [0.15, -0.17, 0.06], [0.23, 0.03, -0.15]]}, {"site": "C10", "mean": 0.07, "tensor": [[0.01, 0.06, -0.02], [0.07, 0.09, -0.06], [-0.05, -0.07, 0.11]]}, {"site": "C11", "mean": 0.15, "tensor": [[-0.14, 0.19, 0.11], [0.33, 0.15, 0.32], [0.26, 0.19, 0.43]]}, {"site": "O1", "mean": -1.32, "tensor": [[-1.06, -0.58, 0.36], [-0.44, -1.42, 0.4], [0.26, 0.3, -1.47]]}, {"site": "O2", "mean": -1.43, "tensor": [[-1.49, -0.43, -0.51], [-0.54, -1.36, -0.6], [-0.38, -0.15, -1.42]]}]}, "structure": {"cell": {"a": 7.261, "b": 8.252, "c": 8.762, "alpha": 81.04, "beta": 84.85, "gamma": 73.98}, "sites": [["N", "2i", 0.2646, 0.86, 0.992], ["N", "2i", 0.4297, 0.2354, 0.9509], ["H", "2i", 0.0639, 0.7452, 0.4919], ["H", "2i", 0.1125, 0.3568, 0.539], ["H", "2i", 0.1367, 0.7337, 0.7468], ["H", "2i", 0.1794, -0.0145, 0.4884], ["H", "2i", 0.1672, 0.4782, 0.1281], ["H", "2i", 0.2346, 0.1491, 0.3541], ["H", "2i", 0.2917, 0.5791, 0.3385], ["H", "2i", 0.3052, 0.2514, 0.8947], ["H", "2i", 0.3674, 0.5196, 0.6021], ["H", "2i", 0.3681, 0.9359, 0.1814], ["H", "2i", 0.4153, 0.0069, 0.6653], ["H", "2i", 0.4661, 0.1803, 0.5397], ["Cu", "1a", 0, 0, 0], ["C", "2i", 0.0555, 0.1803, 0.7299], ["C", "2i", 0.0752, 0.2355, 0.5573], ["C", "2i", 0.2263, 0.102, 0.4778], ["C", "2i", 0.287, 0.6897, 0.7718], ["C", "2i", 0.3164, 0.4289, 0.1568], ["C", "2i", 0.3575, 0.7493, 0.8888], ["C", "2i", 0.388, 0.4851, 0.2741], ["C", "2i", 0.3964, 0.8631, 0.0857], ["C", "2i", 0.4173, 0.5721, 0.6916], ["C", "2i", 0.4235, 0.062, 0.5432], ["C", "2i", 0.4478, 0.3112, 0.0759], ["O", "2i", 0.0007, 0.045, 0.7712], ["O", "2i", 0.0938, 0.2643, 0.8243]], "relaxed_in": "r²SCAN+rVV10", "starting_structure": "a measured one from the Crystallography Open Database"}, "ground_state": {"method": "r²SCAN+rVV10", "program": "dft", "energy_above_hull_meV_per_atom": 148, "magnetic_order": "ferromagnetic", "kind_of_order_is_decided_in_this_method": false}, "notes_on_the_results": {"notes": ["The remaining notes are on the crystal's structure and ground state.", "Its volume ends 6% smaller than in the measured structure from which it began. The calculation leaves out thermal and zero-point expansion.", "The magnetic order is undecided, since the lowest states are too close to rank with confidence. The spins lie 7.3 Å or more apart and hardly couple, so they would be paramagnetic at all but the lowest temperatures."]}, "run_times": {"this_property": ["HSE06 single point (55 atoms, 12 k-points, spin-polarised): 65 s on 16 vCPUs (Intel Xeon).", "HSE06 DFPT permittivity and Born charges with their ground state (55 atoms, 12 k-points, further k-points of its own for the field's response, spin-polarised): 7.6 min on 32 vCPUs (Intel Xeon).", "Together these used 4.3 vCPU-hours."]}}